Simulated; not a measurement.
{"formula": "C18H26Lu2N2O20", "space_group": "P-1", "property": "relaxed structure and formation energy", "method": {"name": "r²SCAN+rVV10", "program": "dft", "known_error": "On molecular and organic crystals with hydrogen in our tests, none with a Hubbard U, it put 14 formation energies 0.1 eV per atom below their measured enthalpies, and made volumes 5% too small, on average. Its competing phases and elements may have used any of our builds. Put on one zero, their energies agreed within 0.13 meV per atom in nine of ten, but about one magnetic run in fifty ended in another state."}, "notes": ["The hull is built from a list of measured and predicted phases of these elements, in the same method. Most of those were relaxed by a learned potential and then loosely by DFT, which in a few left the potential's cell as it was.", "The formation energy leaves out zero-point energy, which matters with so much hydrogen.", "An organic compound can lie far above the hull and still keep, since its bonds change only over high barriers.", "The groups are judged by their atoms' distances, and leave out bonds to metals.", "A label such as H1 counts that element's sites, in the structure's order.", "Our list of phases has no other structure of this formula, so none was compared.", "The gap in r²SCAN+rVV10 is typically 20 to 30% too narrow, by our tests."], "structure": {"cell": {"a": 5.252, "b": 8.596, "c": 15.175, "alpha": 107.32, "beta": 90.91, "gamma": 95.08}, "sites": [["N", "2i", 0.153, 0.1427, 0.3903], ["H", "2i", 0.0529, 0.0192, 0.644], ["H", "2i", 0.0363, 0.9032, 0.8976], ["H", "2i", 0.0867, 0.2216, 0.2767], ["H", "2i", 0.3197, 0.1422, 0.6529], ["H", "2i", 0.1361, 0.7429, 0.9036], ["H", "2i", 0.2832, 0.8752, 0.1552], ["H", "2i", 0.2598, 0.9545, 0.0273], ["H", "2i", 0.2078, 0.5811, 0.5672], ["H", "2i", 0.2441, 0.0847, 0.5083], ["H", "2i", 0.4867, 0.7617, 0.1736], ["H", "2i", 0.3439, 0.6485, 0.0311], ["H", "2i", 0.4569, 0.069, 0.1024], ["H", "2i", 0.4317, 0.3825, 0.0564], ["Lu", "2i", 0.0584, 0.6474, 0.2578], ["C", "2i", 0.2199, 0.2303, 0.3338], ["C", "2i", 0.2264, 0.4662, 0.9067], ["C", "2i", 0.306, 0.7238, 0.4312], ["C", "2i", 0.3078, 0.1556, 0.4631], ["C", "2i", 0.3865, 0.6596, 0.5791], ["C", "2i", 0.4501, 0.3292, 0.3458], ["C", "2i", 0.431, 0.555, 0.9787], ["C", "2i", 0.4616, 0.7453, 0.5176], ["C", "2i", 0.5143, 0.4289, 0.2824], ["O", "2i", 0.0406, 0.5419, 0.8924], ["O", "2i", 0.1017, 0.6312, 0.4144], ["O", "2i", 0.1408, 0.1335, 0.6707], ["O", "2i", 0.1926, 0.8589, 0.9107], ["O", "2i", 0.2846, 1.0124, 0.0942], ["O", "2i", 0.2406, 0.3211, 0.8555], ["O", "2i", 0.3144, 0.7971, 0.1896], ["O", "2i", 0.3344, 0.4614, 0.2368], ["O", "2i", 0.2552, 0.5233, 0.7206], ["O", "2i", 0.3856, 0.7946, 0.3725]], "relaxed_in": "r²SCAN+rVV10", "before_relaxation": {"source": "a measured one from the Crystallography Open Database", "space_group": "P-1", "cell": {"a": 5.34, "b": 8.953, "c": 15.655, "alpha": 104.76, "beta": 93.01, "gamma": 97.27}, "sites": [["N", "2i", 0.1497, 0.1293, 0.3944], ["H", "2i", 0.0554, 0.0931, 0.6296], ["H", "2i", 0.0823, 0.9228, 0.9051], ["H", "2i", 0.0927, 0.2124, 0.2904], ["H", "2i", 0.1531, 0.0916, 0.7125], ["H", "2i", 0.1732, 0.7869, 0.8607], ["H", "2i", 0.2025, 0.7625, 0.1353], ["H", "2i", 0.2279, 0.9142, 0.0506], ["H", "2i", 0.2539, 0.5887, 0.5629], ["H", "2i", 0.2789, 0.084, 0.5038], ["H", "2i", 0.3161, 0.8631, 0.2134], ["H", "2i", 0.3612, 0.621, 0.0221], ["H", "2i", 0.3952, 0.0478, 0.095], ["H", "2i", 0.4163, 0.3844, 0.0392], ["Lu", "2i", 0.0299, 0.6373, 0.2629], ["C", "2i", 0.2045, 0.2214, 0.3396], ["C", "2i", 0.2592, 0.4745, 0.8981], ["C", "2i", 0.3021, 0.7227, 0.4292], ["C", "2i", 0.316, 0.1472, 0.466], ["C", "2i", 0.4053, 0.657, 0.5724], ["C", "2i", 0.4258, 0.3301, 0.3554], ["C", "2i", 0.4466, 0.5517, 0.9789], ["C", "2i", 0.4652, 0.7483, 0.5134], ["C", "2i", 0.4791, 0.4325, 0.2945], ["O", "2i", 0.0906, 0.5473, 0.8767], ["O", "2i", 0.097, 0.6329, 0.4155], ["O", "2i", 0.1464, 0.1471, 0.676], ["O", "2i", 0.1983, 0.866, 0.9054], ["O", "2i", 0.253, 0.9933, 0.0953], ["O", "2i", 0.2747, 0.3391, 0.8501], ["O", "2i", 0.2808, 0.7675, 0.1849], ["O", "2i", 0.2936, 0.4594, 0.2494], ["O", "2i", 0.2954, 0.5146, 0.7082], ["O", "2i", 0.3766, 0.79, 0.3706]]}}, "values": {"formation_energy_eV_per_atom": -0.947, "energy_above_hull_meV_per_atom": 116, "cohesive_energy_eV_per_atom": 4.99, "band_gap_eV": 3.69, "gap_is_direct": false, "least_direct_gap_eV": 3.72, "density_g_per_cm3": 2.4, "volume_Å3_per_atom": 9.57, "magnetic_order": "none", "covalent_groups_of_non_metals_per_formula_unit": {"C7H3NO4": 2, "H2O": 8, "C4H4O4": 1}, "dimensions_of_bonding": 2, "is_polar": false, "nearest_neighbours_Å": {"H–O": 0.98, "H–C": 1.08, "C–O": 1.25, "N–C": 1.33, "C–C": 1.39, "Lu–O": 2.2}, "neighbours": {"N": "2 C at 1.33 Å (119° apart)", "H1": "1 O at 1.01 Å, facing 1 N at 1.63 Å (O–H···N 166°)", "H2 and H12": "1 O at 0.98 Å, facing 1 O at 1.88 to 1.92 Å (O–H···O 164 to 166°)", "H3, H8, H9, H11 and H13": "1 C at 1.08 to 1.10 Å", "H4, H5, H6, H7 and H10": "1 O at 0.98 to 0.99 Å, facing 1 O at 1.66 to 1.73 Å (O–H···O 166 to 179°)", "Lu": "8 O at 2.20 to 2.43 Å", "C1 and C4": "1 H at 1.08 to 1.09 Å, 1 N at 1.33 Å and 1 C at 1.39 Å (N–C–C 122 to 123°)", "C2, C3 and C9": "2 O at 1.25 to 1.28 Å (119 to 124° apart) and 1 C at 1.49 to 1.50 Å", "C5": "1 H at 1.09 Å and 2 C at 1.39 Å (C–C–C 119°)", "C6 and C8": "3 C at 1.39 to 1.49 Å", "C7": "2 H at 1.09 and 1.10 Å (108° apart) and 2 C at 1.50 and 1.52 Å (C–C–C 114°)", "O1, O2, O6, O8, O9 and O10": "1 C at 1.25 to 1.28 Å and 1 Lu at 2.20 to 2.43 Å", "O3 and O7": "2 H at 0.98 to 1.01 Å (106 to 112° apart) and 1 Lu at 2.23 to 2.25 Å", "O4 and O5": "2 H at 0.98 to 0.99 Å (104 to 106° apart)"}, "lowest_mixture_of_other_formulas": [{"formula": "NH4HCO3", "space_group": "Pccn", "share_of_atoms": 0.294, "formation_energy_eV_per_atom": -0.965, "structure_is_from": "the Materials Project"}, {"formula": "H2O", "space_group": "R-3", "share_of_atoms": 0.287, "formation_energy_eV_per_atom": -1.067, "structure_is_from": "the Materials Project"}, {"formula": "C", "share_of_atoms": 0.213}, {"formula": "Lu2(CO3)(OH)4", "space_group": "P2_1/c", "share_of_atoms": 0.103, "formation_energy_eV_per_atom": -2.254, "structure_is_by_analogy": true}, {"formula": "Lu(CO3)(OH)", "space_group": "P2_12_12_1", "share_of_atoms": 0.103, "formation_energy_eV_per_atom": -2.345, "structure_is_by_analogy": true}], "energy_above_that_mixture_meV_per_atom": 116}, "measured": ["The calculation began from the structure of COD 7215985 (Liu et al., CrystEngComm, 2014, doi:10.1039/c4ce00417e)."], "notes_on_the_results": {"notes": ["DFT reaches this structure both by itself and after a learned potential has taken the relaxation's first steps. No distortion of lower symmetry was looked for, except any that an order of spins or orbitals brings, so the crystal may be unstable against one.", "Its volume ends 9% smaller than in the measured structure from which it began. The calculation leaves out thermal and zero-point expansion.", "The strongest bonds, judged by their lengths, form layers and separate H₂O groups, and the shortest contact between those is N–H at 1.63 Å. That joins two of one kind of part, and not parts of different kinds. Between atoms other than H it is N–O at 2.62 Å.", "The formation energy is relative to N₂ molecules, H₂ molecules, hcp Lu (ferromagnetic in r²SCAN+rVV10, unlike the real metal; the moments lower that metal by about 25 meV per Lu atom), graphite and O₂ molecules.", "No moments survive from a start with parallel spins.", "The band gap is indirect, from Γ to the zone-boundary point k = (0, 0.5, 0). The least direct gap lies at a point near k = (−0.06, 0.41, 0.03). Here k is in the reciprocal axes of the conventional cell."]}, "run_times": {"relaxation_and_ground_state": ["The learned potential PET-MAD, first guess at the structure, which DFT may not use (68 atoms): 2.1 min on 4 vCPUs (AMD EPYC).", "r²SCAN+rVV10 single point, 2 runs (68 atoms, 20 k-points, spin-polarised): 22 s each on 16 vCPUs (AMD EPYC).", "r²SCAN+rVV10 relaxation, 5 runs (68 atoms): from 19 s (24 k-points, 2 steps) to 59 s (20 k-points, 14 steps) on 16 vCPUs (AMD EPYC), summing to 3.1 min.", "r²SCAN+rVV10 single point with band energies, 2 runs (68 atoms, 24 k-points): 29 s (bands at 51 k-points) and 36 s (bands at 76 k-points) on 16 vCPUs (AMD EPYC).", "Together these used 87 vCPU-minutes."]}}